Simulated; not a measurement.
{"formula": "Mg3BN3", "space_group": "P6_3/mmc", "property": "point defect", "of": {"defect": "S on N's site", "site": ["N", "2c", "1/3", "2/3", 0.25]}, "method": {"name": "r²SCAN supercell at one k-point, searched from several starting structures in PBEsol, corrected for its size, and set against HSE06's band edges", "program": "VASP 6.6.1, with our DFT code for the band edges and the permittivity, and pydefect 0.10.1 for the correction", "known_error": "Twenty donors' levels were 0.15 eV from measured ones on average, but the seven deeper than 0.1 eV were 0.4 off and the worst 1.4; formation energies were 0.5 eV off for Schottky and Frenkel pairs, nearly all in halides, and a like calculation of neutral oxygen vacancies was 0.8 eV off."}, "notes": ["Charges from +1 to −1 were calculated, in a supercell of 126 atoms whose images lie 10.6 Å apart. There, at one mean-value k-point, away from Γ, VASP relaxed nine defect structures with PBEsol, and then, with r²SCAN, the best at each charge that the defect held. A relaxation stops, often at its first step in the second functional, once it is predicted to gain under 4 meV more in the first or 8 meV in the second, and that gain is counted. One that runs out of steps may have up to 50 meV left. The size correction (after Kumagai and Oba) uses a static permittivity of 6.3 to 13.6 by axis. Of two sites it is on the one that is lowest at a charge of +1, by 1.94 eV in PBEsol. Its other charges were started only there, and on another site its levels may differ.", "The remaining notes are on the crystal's structure and ground state.", "The gap in r²SCAN is typically 20 to 30% too narrow, by our tests."], "caution": "Some of these results are doubtful; see the notes after them.", "structure": {"cell": {"a": 3.535, "c": 16.006}, "sites": [["Mg", "2b", 0, 0, 0.25], ["Mg", "4f", "1/3", "2/3", 0.1227], ["B", "2a", 0, 0, 0], ["N", "2c", "1/3", "2/3", 0.25], ["N", "4e", 0, 0, 0.0837]], "relaxed_in": "r²SCAN", "starting_structure": "a measured one from the Crystallography Open Database"}, "values": {"host_band_gap_eV": 2.53, "stable_charges": [1, 0], "further_charges_may_be_stable": true, "transition_levels": [{"charges": "+1/0", "above_valence_band_eV": null, "below_conduction_band_eV": null}], "formation_energy_with_fermi_level_at_valence_band_top_eV": {"+1": -0.77, "0": null, "-1": 4.92}, "formation_energy_with_fermi_level_in_mid_gap_eV": 0.5, "growth_for_these_energies": {"favours_the_defect": "most", "chemical_potentials_from_elements_at_0_K_eV": {"S": -3.35, "N": -2.31}, "in_equilibrium_with": ["the phases into which the crystal would decompose, in its place", "elemental Mg", "solid BN from the Materials Project", "solid MgS from the Materials Project"]}}, "ground_state": {"method": "r²SCAN", "program": "our DFT code", "energy_above_hull_meV_per_atom": 16, "magnetic_order": "none"}, "notes_on_the_results": {"notes": ["Aligned by the mean electrostatic potential, HSE06's valence-band top lies 0.60 eV below r²SCAN's, and its conduction-band bottom 0.15 eV above r²SCAN's, whose gap is 1.78 eV with the supercell's settings. Unless it is said below, a deep level stays put while those edges move, so its depth changes by that edge's shift.", "The level (+1/0) isn't settled: at a charge of 0, the search for a trapped electron found only one that has at most a quarter of its orbital on any one atom, and whose depth this method can't give. It isn't known whether the defect can turn negative.", "At a charge of +1, it has 5 Mg at 2.34 Å, where N had 5 Mg at 2.04 Å.", "At a charge of −1 it or the atoms near it can rearrange, but the best such structure that was found misses being stable by 0.69 eV where it comes nearest: it has 5 Mg at 2.31 to 2.41 Å, where N had 5 Mg at 2.04 Å.", "These energies put the crystal 16 meV per atom above its competing phases of other formulas, which is within the functional's error, so it is taken as level with them, which narrows the chemical potentials' range or fixes them.", "At a charge of −1 the extra electrons spread widely from each of the search's usual starting structures that settled in PBEsol, whose conduction band lies too low. So three distorted starting structures were relaxed again at a k-point where that band lies 0.78 eV higher. The lowest structure that kept those electrons localised was relaxed in r²SCAN at the usual k-point, and kept them there too.", "These further numbers aren't settled. At a charge of 0 the search for a trapped electron found one that is bound by 0.21 eV, but only 13% of it lies on its leading atom. The distortion that traps the electron costs 0.77 eV, so that its light would peak at 1.56 eV.", "These numbers aren't settled, and are only for information. With the Fermi level at the valence-band top, the formation energy came out at 1.69 eV or less at a charge of 0. A bound isn't a run's energy, but that of the next charge with a weakly bound carrier added.", "N₂ is taken as no richer than at 1000 K and 1 bar, and all else is at 0 K. With the Fermi level less than 0.77 eV above the valence-band top its energy is below zero, so it would form until it had pushed the Fermi level back.", "Only the nearest neighbours are listed, so longer bonds may be left out. HSE06 often makes so wide a gap too narrow, by a few tenths of an eV or, in the widest, by over 2 eV, so levels may lie further from one edge or both than is given, and one just inside the true gap may be missed. The edges' error also passes into the formation energies of charged states, and of those with a shallow or localised carrier.", "The remaining notes are on the crystal's structure and ground state.", "Only estimates put some other structures of this formula higher, so one may still be lower. They rest partly on a stored DFT result in our DFT code's r²SCAN+rVV10, shifted by a fit to the scale of our DFT code's r²SCAN, and partly on a structure that a learned potential relaxed, and DFT didn't."]}, "run_times": {"this_property": ["Our DFT code, r²SCAN single point (14 atoms, 98 k-points): 6 s on 4 vCPUs (AMD EPYC).", "Our DFT code, HSE06 single point (14 atoms, 98 k-points): 17 s on 16 vCPUs (AMD EPYC).", "Our DFT code, r²SCAN single point with band energies (14 atoms, 128 k-points, bands at 4 k-points): 8 s on 4 vCPUs (AMD EPYC).", "Our DFT code, r²SCAN DFPT Γ-point phonons, permittivity and Born charges with their ground state (14 atoms, 128 k-points, further k-points of its own for the field's response): 18 s on 16 vCPUs (AMD EPYC).", "pydefect, finite-size charge corrections, 12 runs: 2 to 10 s each on 4 vCPUs (AMD EPYC), summing to 46 s.", "Its runs, timed or not, include those on the perfect crystal, and any on an element, but not those behind its hull of competing phases."]}}